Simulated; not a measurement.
{"formula": "EuGd2O4", "space_group": "Fd-3m", "property": "refractive index and optical absorption", "method": {"name": "r²SCAN by independent particles, moved to HSE06's gap, without excitons, local fields, phonons or spin–orbit coupling", "program": "dft", "known_error": "We have no test on magnets, and in our tests on 54 other crystals with direct gaps over 1.2 eV, it missed the refractive index measured below the gap by 3% on average."}, "notes": ["The onsets share the error of HSE06's gap. In our tests on three rock-salt chalcogenides of divalent europium, HSE06's gap was 1 to 1.5 eV narrower than the measured one, and we have no test on its other compounds.", "The remaining notes are on the crystal's structure and ground state.", "r²SCAN can make the volume of a compound of divalent Eu 5% too small.", "r²SCAN puts europium's filled 4f states too high, so the real gap may be much wider than r²SCAN's.", "r²SCAN can choose the wrong magnetic order, or give one to a crystal that really has none."], "caution": "Some of these results are doubtful; see the notes after them.", "structure": {"origin_choice": 2, "cell": {"a": 9.862}, "sites": [["Eu", "8a", 0.125, 0.125, 0.125], ["Gd", "16d", 0.5, 0.5, 0.5], ["O", "32e", 0.2647, 0.2647, 0.2647]], "relaxed_in": "r²SCAN", "starting_structure": "a calculated one from the Open Quantum Materials Database"}, "values": {"refractive_index_at_long_wavelengths": 2.06, "electronic_permittivity": 4.25, "refractive_index_at_589_nm": 2.27, "abbe_number": null, "onset_of_direct_absorption_at_1_per_μm_eV": 2.25, "onset_above_band_gap_eV": 0.17, "onset_of_direct_absorption_at_10_per_μm_eV": 2.64, "direct_absorption_at_589_nm_per_μm": 0, "efficiency_of_an_ideal_solar_cell_0.5_μm_thick_by_direct_absorption_percent": 15.8}, "ground_state": {"method": "r²SCAN", "program": "dft", "energy_above_hull_meV_per_atom": 36, "magnetic_order": "antiferromagnetic", "kind_of_order_is_decided_in_this_method": false}, "notes_on_the_results": {"notes": ["Every transition is moved up by 1.37 eV, which makes the least direct gap 2.18 eV, as in HSE06. The band gap in HSE06 is 2.08 eV, and without phonons nothing is absorbed between the two.", "The transition across r²SCAN's least direct gap, at Γ, is weak: its Kane energy 2|p|²/m is 0.03 eV, as a mean over polarisations. Several states lie at each end, and the Kane energy is summed over those at one end. No transition at that point up to 3.0 eV higher has a mean Kane energy of 1 eV.", "The polarisations' onsets lie close together: their spread, from where one reaches 1 per μm to where all do, is 0.01 eV.", "Up to 9 eV, the mean ε₂, smoothed by 0.1 eV, has peaks of 3.4 at 2.8 eV and 1.1 at 4.2 eV.", "The mean index rises by 0.3644 from 656 to 486 nm, for an Abbe number of 3.5, which doesn't count, since the crystal absorbs at or near those wavelengths.", "Sunlight (AM1.5G) offers 12.9 mA/cm² above the band gap of 2.08 eV, of which a film 500 nm thick on a mirror, with no reflection at its front, absorbs 9.7 by direct transitions. With only the radiative loss of a perfect absorber with that gap, a film's efficiency would be 15.8%. That is as uncertain as the absorption near the edge.", "The shift exceeds the gap that it corrects, so the strength of the absorption near the edge is uncertain. Where that absorption is strong, the index is uncertain too, even at long wavelengths. In a magnet one shift for all transitions is crude, and those within an ion's own shell, which colour many such crystals, are missing. Its magnetic order, with its orbitals, has less symmetry than the given structure, and so adds to any difference between polarisations. Domains, or warmth, would average that part out. r²SCAN misplaces the f levels of Eu and Gd, so the transitions from or to them are unreliable.", "The order of its spins splits polarisations that the given structure makes alike, so the spread of the onsets is unsure, and the birefringence may owe something to that order.", "The remaining notes are on the crystal's structure and ground state.", "Another structure of this formula, one built by analogy with a form of EuY₂O₄, in space group Pnma, lies 12 meV per atom below the crystal.", "The magnetic order is undecided, since the lowest states are too close to rank with confidence.", "The gap depends on the order: in r²SCAN and on the same k-points, another state, with a net moment of 7.0 μB per formula unit, has a gap that is 0.15 eV narrower."]}, "run_times": {"this_property": ["HSE06 single point with band energies (14 atoms, 3×3×3 k-mesh, bands at 5 k-points, spin-polarised): 78 s on 16 vCPUs (Intel Xeon).", "r²SCAN single point with independent-particle optics (14 atoms, 6×6×6 k-mesh, 198 bands, k·p interpolation between the k-points, spin-polarised): 2.0 min on 16 vCPUs (Intel Xeon).", "r²SCAN single point with independent-particle optics, 2 runs (14 atoms, 6×6×6 k-mesh, 1 k-point for the optics, 92 empty bands, spin-polarised): 4.5 to 31 min each on 16 vCPUs (Intel Xeon).", "Together these used 10 vCPU-hours."]}}